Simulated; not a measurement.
{"subject": "Segregation of C to the coincidence interface of Cu(111) with Ti(0001)", "series": ["Guests at the coincidence interface of Cu(111) with Ti(0001), in which the guest changes", "C at the interfaces of Cu (fcc), in which the other material or the faces that meet changes"], "method": "Plane-wave PAW r²SCAN, at a cutoff of 450 eV, with no spin–orbit coupling, zero-point energy or entropy. The periodic cell has 120 sites and one guest for every 0.66 nm² of the interface, 8.8 Å from its images. Its size is fixed, and its second interface, whose atoms are held, is 14.7 Å away across the Cu. The learned potential PET-MAD proposed forms at the interface from 47 starts. r²SCAN relaxed 6 of those forms, mostly the likeliest to be lowest. The perfect crystal, in a cell of 108 sites, was searched likewise. The starts had the guest both on sites and in holes, and an atom that it replaces goes to the perfect crystal. A guest beside a vacancy wasn't tried, and a large one may lie lower there. Nor was it tried on the sites of the Ti or inside that, where it may lie lower. Relaxations ran to 0.015 eV/Å, looser than the program's default, on 6 k-points with a Gaussian smearing of 0.25 eV. Each energy is a single point on 35 k-points, at a smearing of 0.15 eV, with a search for lower electronic states, extrapolated to no smearing. In those the program solves a few k-points and interpolates to the rest, which isn't its default, and the search's trials take a coarser mesh. The other cells' meshes are about as dense. The other methods are such single points on r²SCAN's lowest structures, scaled to their own volume of Cu: PBEsol (390 eV, lengths × 0.9964) and RPBE (390 eV, lengths × 1.0269). Neighbours are an element's atoms up to 1.25 times as far as its nearest. A Bader charge is left out where the program warned that the basins are ill-defined. A segregation energy is a form's energy less that of the guest's lowest form in the perfect crystal, so a negative one means that the interface binds it. Whether the guest would dissolve or precipitate isn't tested.", "known_errors": "In our tests on 6 cases at interfaces, twice the area moved the lowest segregation energy by 0.04 eV on average (8% of the mean size, and at most 0.11 eV), and the change in the work of separation by 0.07 eV on average (8% of the mean size, and at most 0.18 eV). Harder searches on other potentials found a form over 0.05 eV lower, in the bulk or at the interface, in none of 20 random cases, and on the faces in 4 of 20. None of those tests had a compound wire or SiO2. ", "lab_check": "Too few measurements could be compared to pass or fail our segregation energies at interfaces. Against the only one, a loosely measured enthalpy at Al's interface with Al₂O₃, r²SCAN bound the guest too weakly, by 57% of the measured size.", "clean_interface": {"method": "r²SCAN", "surface_cells_of_wire_and_partner": [4, 3], "angle_between_their_shortest_lattice_vectors_deg": 30.0, "wire_strain_percent": 0, "partner_principal_strains_percent": [-0.6, -0.6], "wire_thickness_A": 14.7, "partner_thickness_A": 9.2, "wire_atoms_in_a_full_layer": 12, "wire_atoms_added_at_the_interface": 0, "wires_outer_layers": [{"atoms": 12, "spacing_from_the_partners_first_layer_A": 2.27}], "pairs_across_the_interface": {"Cu-Ti": {"shortest_A": 2.49, "within_3.5_A": {"pairs_per_nm2": 54.2, "mean_A": 2.88}}}, "work_of_separation_J_m2": 3.37, "work_of_parting_one_layer_within_the_wire_J_m2": 2.93, "found_by": "learned potentials' searches over translations and the number of the wire's atoms, with the lowest forms relaxed in r²SCAN. The orientation and termination were chosen, and the interface was kept sharp."}, "in_the_perfect_crystal": [{"form": "interstitial", "r²SCAN": {"nearest_site_of_the_clean_cell_A": 1.79, "guest_to_neighbours_A": {"Cu": [1.9, 1.9, 1.91, 1.91, 1.91, 1.91]}, "guest_Voronoi_volume_A3": 6.9, "largest_move_of_the_host_A": 0.12, "guest_Bader_charge_e": -1.01}}, {"form": "off its site, with one Cu site left empty 1.6 Å away", "r²SCAN": {"site_without_the_guest": {"neighbours": "12 Cu at a mean 2.53 Å", "Voronoi_volume_A3": 11.4}, "guest_off_that_site_A": 1.55, "guest_to_neighbours_A": {"Cu": [1.89, 1.89, 1.89, 1.89, 2.04]}, "guest_Voronoi_volume_A3": 9.7, "largest_move_of_the_host_A": 0.09, "guest_Bader_charge_e": -0.89, "above_the_lowest_eV": 1.0}}], "at_the_interface": [{"form": "interstitial, 0.1 Å from the plane, towards the Ti", "such_places_per_nm2": 4.52, "r²SCAN": {"nearest_site_of_the_clean_cell_A": 1.96, "guest_to_neighbours_A": {"Cu": [2.03, 2.03, 2.03], "Ti": [2.03, 2.04, 2.04]}, "guest_Voronoi_volume_A3": 8.8, "largest_move_of_the_host_A": 0.11, "segregation_energy_eV": -2.27}}, {"form": "interstitial, 0.2 Å from the plane, towards the Ti", "such_places_per_nm2": 4.52, "r²SCAN": {"nearest_site_of_the_clean_cell_A": 1.96, "guest_to_neighbours_A": {"Ti": [2.03, 2.03, 2.03], "Cu": [2.03, 2.03, 2.03]}, "guest_Voronoi_volume_A3": 8.8, "largest_move_of_the_host_A": 0.11, "segregation_energy_eV": -2.25}}, {"form": "interstitial, on the plane", "such_places_per_nm2": 13.55, "r²SCAN": {"nearest_site_of_the_clean_cell_A": 1.54, "guest_to_neighbours_A": {"Cu": [1.94, 1.98, 2.06], "Ti": [1.99, 2.08, 2.1]}, "guest_Voronoi_volume_A3": 8.6, "largest_move_of_the_host_A": 0.48, "segregation_energy_eV": -2.14}}, {"form": "interstitial, on the plane", "such_places_per_nm2": 13.55, "r²SCAN": {"nearest_site_of_the_clean_cell_A": 1.54, "guest_to_neighbours_A": {"Cu": [1.94, 1.98, 2.06], "Ti": [1.98, 2.07, 2.11]}, "guest_Voronoi_volume_A3": 8.6, "largest_move_of_the_host_A": 0.45, "segregation_energy_eV": -2.11}}, {"form": "in place of Cu, on the plane", "such_places_per_nm2": 4.52, "r²SCAN": {"site_without_the_guest": {"neighbours": "9 Cu at a mean 2.55 Å and 3 Ti at a mean 2.75 Å", "Voronoi_volume_A3": 12.3}, "guest_off_that_site_A": 1.08, "guest_to_neighbours_A": {"Cu": [1.98, 1.98, 1.98], "Ti": [2.07, 2.07, 2.08]}, "guest_Voronoi_volume_A3": 8.3, "largest_move_of_the_host_A": 0.84, "segregation_energy_eV": -0.83}}], "lowest_form": {"segregation_energy_eV": {"r²SCAN": -2.27, "PBEsol": -2.17, "RPBE": -2.13}, "agreement": "The methods agree on the sign. In r²SCAN, PBEsol and RPBE the interface binds the guest. They span 0.14 eV, or 6% of the largest."}, "cohesion": {"method": "The cell is parted between its two materials by 13 Å of vacuum, with a dipole correction, and relaxed. The change in the work of separation is the guest's energy on the faces less that in its lowest form at the interface (Rice and Wang's measure), so a positive one strengthens it and a negative one embrittles it. This is ideal brittle parting, with no plasticity, and it matters only as far as the guest gathers there. r²SCAN relaxed 5 of the potential's forms on the faces. The two materials stay joined at the cell's second interface.", "lab_check": "This sort missed its lab check, of the sign of a guest's effect on adhesion. With the guest in the lowest form that counted on either face, r²SCAN (in some cases r²SCAN+rVV10) had the right sign in 12 of 13 cases where it lowers a measured adhesion, and in 6 of 11 where it raises one (3 of 11 before we found values on oxides' faces unsound, and stopped counting them). With the guest kept on the wire's face those were 9 of 13 and 9 of 11. Most of the measurements are loose, and a bare face can be far more reactive than a real one.", "doubts": ["Some of these results are doubtful; see the notes after them."], "with_the_guest_on_the_face_of_the_wire": {"form": "added, 0.7 Å beneath the outermost plane of the face of Cu", "r²SCAN": {"guest_to_neighbours_A": {"Cu": [1.87, 1.87, 1.87, 1.99, 1.99, 1.99]}, "guest_Voronoi_volume_A3": 7.3, "largest_move_of_the_host_A": 0.27, "guest_Bader_charge_e": -1.0, "change_in_work_function_eV": 0.02, "segregation_energy_eV": -0.28}, "change_in_work_of_separation_eV_per_guest": {"r²SCAN": 1.99, "PBEsol": 1.89, "RPBE": 1.94}, "at_this_coverage": {"r²SCAN": {"J_m2": 0.48, "percent_of_the_clean_work": 14.2}}, "agreement": "The methods agree on the sign. In r²SCAN, PBEsol and RPBE it raises the work of this parting, which isn't the easiest. They span 0.10 eV, or 5% of the largest."}, "with_the_guest_on_the_face_of_the_other_material": {"form": "added, 0.3 Å beyond the outermost plane of the face of Ti", "r²SCAN": {"guest_to_neighbours_A": {"Ti": [1.98, 1.98, 2.07, 2.19, 2.28]}, "largest_move_of_the_host_A": 0.57, "change_in_work_function_eV": 0.11, "segregation_energy_eV": -3.03}, "change_in_work_of_separation_eV_per_guest": {"r²SCAN": -0.76, "PBEsol": -0.95, "RPBE": -0.82}, "at_this_coverage": {"r²SCAN": {"J_m2": -0.18, "percent_of_the_clean_work": -5.4}}, "agreement": "The methods agree on the sign. In r²SCAN, PBEsol and RPBE it lowers the work of separation of the interface. They span 0.19 eV, or 20% of the largest."}, "notes_on_the_results": {"doubts": ["In r²SCAN, PBEsol and RPBE, on the faces, the cell without the guest is magnetic, and the guest can change its moments.", "The clean Cu parts more easily within itself, so this isn't where the joint would break, and its own atoms may also gain by staying on the other face."]}}, "structure": {"about": "The lowest form at the interface, relaxed in r²SCAN, in Å, from the guest outwards. The interface is normal to z.", "cell": [[7.585, 4.379, 0.0], [-7.585, 4.379, 0.0], [0.0, 0.0, 23.902]], "atoms": "C 0.00 0.00 0.00; Cu -0.14 -1.50 -1.36; Cu -1.23 0.88 -1.35; Ti 0.83 1.59 0.96; Cu 1.38 0.63 -1.35; Ti -1.79 -0.08 0.97; Ti 0.96 -1.52 0.96; Cu -2.58 -1.48 -1.26; Cu 0.01 2.98 -1.26; Cu 2.58 -1.49 -1.26; Ti 0.00 0.00 3.31; Ti -1.66 2.96 1.01; Ti 3.40 -0.05 1.01; Ti -1.74 -2.92 1.01; Cu -1.29 -0.71 -3.40; Cu 0.03 1.47 -3.40; Cu 1.26 -0.76 -3.40; Cu 1.33 -3.54 -1.31; Cu -3.73 0.63 -1.32; Cu 2.41 2.92 -1.31; Cu 3.85 0.81 -1.30; Ti 2.52 1.44 3.22; Ti -0.02 -2.91 3.22; Ti -2.52 1.46 3.22; Ti 2.53 -1.47 3.27; Ti 0.00 2.93 3.27; Ti -2.54 -1.46 3.27; Cu 0.00 -2.92 -3.39; Cu -2.53 1.47 -3.39; Cu 2.54 1.46 -3.39; Ti -4.18 -1.49 0.98; Ti -4.21 1.50 0.97; Cu -2.50 -2.91 -3.38; Cu 3.78 -0.71 -3.38; Cu -1.27 3.63 -3.38; Cu -3.80 -0.75 -3.40; Cu 4.97 -1.45 -1.30; Cu 0.00 0.00 -5.45; Ti 0.85 -1.45 5.63; Ti -1.68 -0.01 5.64; Ti 0.83 1.46 5.64; Ti -5.06 0.00 3.19; Ti 5.05 0.00 3.26; Cu -1.26 -2.18 -5.46; Cu -1.26 2.19 -5.46; Cu 2.53 0.00 -5.46; Cu 1.26 -2.19 -5.46; Cu -2.53 0.01 -5.46; Cu 1.27 2.19 -5.46; Cu -5.03 1.46 -3.40; Cu 6.37 0.65 -1.30; Ti -1.67 2.91 5.65; Ti 3.36 -0.01 5.65; Ti -1.68 -2.91 5.65; Ti -6.78 -0.02 0.97; Cu -3.79 -2.19 -5.45; Cu 3.80 -2.18 -5.45; Ti -4.21 -1.46 5.64; Ti -4.21 1.46 5.64; Cu -6.33 -0.70 -3.40; Cu 5.06 0.00 -5.43; Cu -5.05 0.00 -5.46; Cu 0.00 -1.46 -7.52; Cu -1.26 0.73 -7.52; Cu 1.26 0.73 -7.52; Ti 0.00 0.00 7.87; Cu -2.53 -1.46 -7.52; Cu 2.53 -1.46 -7.52; Cu 0.00 2.92 -7.52; Ti 2.53 1.46 7.87; Ti 0.00 -2.92 7.87; Ti -2.53 1.46 7.87; Ti 2.53 -1.46 7.89; Ti 0.00 2.92 7.89; Ti -2.53 -1.46 7.89; Cu 3.80 0.73 -7.51; Cu -3.79 0.73 -7.51; Ti -6.75 0.00 5.64; Cu 5.06 -1.45 -7.51; Cu -5.05 -1.46 -7.51; Cu 7.58 0.00 -5.45; Ti 5.05 0.00 7.87; Ti -5.06 0.00 7.87; Cu 1.26 -0.73 -9.58; Cu -1.26 -0.73 -9.58; Cu 0.00 1.46 -9.58; Cu 6.32 0.73 -7.51; Cu -6.32 0.73 -7.51; Cu 0.00 -2.92 -9.56; Cu 2.53 1.46 -9.56; Cu -2.53 1.46 -9.56; Cu 1.27 0.73 10.12; Cu -0.01 -1.46 10.12; Cu -1.27 0.74 10.12; Cu 3.79 -0.73 -9.58; Cu -3.80 -0.73 -9.58; Cu 2.53 -1.46 10.32; Cu 0.00 2.92 10.32; Cu -2.53 -1.46 10.32; Cu 2.52 2.92 10.12; Cu 1.26 -3.64 10.12; Cu -3.79 0.73 10.12; Cu 3.79 0.74 10.12; Cu 5.06 1.46 -9.58; Cu -5.06 1.46 -9.58; Cu 5.05 -1.46 10.12; Cu 6.32 -0.73 -9.58; Cu -6.32 -0.73 -9.58; Cu 0.00 0.00 -11.66; Cu 1.25 -2.20 -11.62; Cu 1.28 2.18 -11.62; Cu -2.53 0.02 -11.62; Cu -1.28 2.18 -11.62; Cu 2.53 0.02 -11.62; Cu -1.25 -2.20 -11.62; Cu 6.32 0.73 10.12; Cu 3.77 2.18 -11.62; Cu 0.00 -4.36 -11.62; Cu -3.78 2.18 -11.62; Cu 5.05 0.00 -11.66; Cu -5.06 0.00 -11.67"}, "notes_on_the_results": {"doubts": ["A form at the interface that relaxed about 2.1 eV lower isn't counted, since in it the guest had moved into a grain."]}, "run_times": ["relaxations with the learned potential PET-MAD, which propose the guest's sites, 4 runs (108 to 120 atoms): 87 to 342 s each on 16 vCPUs (AMD EPYC, Intel Xeon).", "r²SCAN relaxation, 13 runs (108 to 121 atoms): 95 to 1,629 s each on 8 vCPUs (AMD EPYC, Intel Xeon).", "r²SCAN single point, with a search for lower electronic states, in the DFT code, 7 runs (108 to 121 atoms): 354 to 4,767 s each on 16 vCPUs (AMD EPYC, Intel Xeon).", "r²SCAN single point, with a search for lower electronic states, in the DFT code, 3 runs (109 to 121 atoms): 40 to 84 s each on one H100.", "r²SCAN single point, with a search for lower electronic states, in the DFT code, 2 runs (108 to 120 atoms): 35 to 118 s each on one H200.", "PBEsol stresses of the perfect crystal, for its lattice, in the DFT code (1 atoms): 4 s on 16 vCPUs (AMD EPYC).", "PBEsol single point, with a search for lower electronic states, in the DFT code, 2 runs (108 to 109 atoms): 428 to 594 s each on 8 vCPUs (AMD EPYC).", "RPBE stresses of the perfect crystal, for its lattice, in the DFT code (1 atoms): 5 s on 16 vCPUs (AMD EPYC).", "RPBE single point, with a search for lower electronic states, in the DFT code, 2 runs (108 to 109 atoms): 426 to 596 s each on 8 vCPUs (AMD EPYC).", "PBEsol single point, with a search for lower electronic states, in the DFT code, 4 runs (120 to 121 atoms): 641 to 1,774 s each on 16 vCPUs (AMD EPYC, Intel Xeon).", "RPBE single point, with a search for lower electronic states, in the DFT code, 5 runs (120 to 121 atoms): 860 to 4,345 s each on 16 vCPUs (AMD EPYC, Intel Xeon).", "r²SCAN relaxation (120 atoms): 27 s on one H200.", "r²SCAN relaxation, 6 runs (120 to 121 atoms): 734 to 3,956 s each on 16 vCPUs (AMD EPYC, Intel Xeon).", "r²SCAN relaxation (121 atoms): 24 s on one H100.", "PBEsol single point, with a search for lower electronic states, in the DFT code (120 atoms): 36 s on one H100."]}